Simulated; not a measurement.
{"material": "amorphous Fe₅₀Ni₂₅P₂₅", "nominal_atomic_percent": {"Fe": 50.0, "Ni": 25.0, "P": 25.0}, "how_its_cells_were_made": "The learned potential PET-OMat-S 1.0 cooled 4 melts of about 96 atoms (starting temperature 1400 to 1500 K) at 16 to 17 K/ps, with its pressure corrected to DFT's, to 45% of their starting temperature, and then to 300 K in a few ps. VASP, in r²SCAN at one k-point, with collinear spin from a ferromagnetic start, then relaxed each glass's atoms and volume at 0 K. So fast a quench leaves more disorder than a real glass has, and the composition may really crystallise or unmix.", "cell": "Number 3 of 4. One cell's values scatter about the glass's.", "atoms_in_the_cell": {"Fe": 48, "Ni": 24, "P": 24}, "structure": {"method": "A learned potential's quench, relaxed in r²SCAN by VASP.", "cubic_cell_side_angstrom": 10.35, "positions_angstrom": {"Fe": [[4.3, 5.94, 6.74], [1.53, 1.18, 0.33], [8.44, 4.72, 4.97], [6.16, 9.37, 5.38], [2.26, 9.59, 6.97], [5.95, 6.01, 9.34], [2.12, 4.72, 5.39], [9.23, 4.12, 7.52], [4.75, 9.98, 7.75], [4.07, 1.57, 3.61], [4.93, 1.71, 9.46], [8.09, 6.1, 3.03], [5.22, 3.65, 7.65], [7.32, 3.08, 6.52], [4.29, 3.64, 5.06], [9.42, 7.48, 4.77], [3.99, 8.12, 5.61], [6.22, 1.91, 1.82], [3.55, 6.18, 4.15], [10.0, 9.24, 7.56], [7.58, 1.08, 9.84], [1.39, 7.74, 3.68], [1.8, 7.16, 6.05], [3.72, 9.67, 0.14], [7.28, 5.67, 7.38], [5.77, 5.39, 3.48], [8.87, 1.38, 7.56], [8.65, 5.37, 9.48], [6.77, 6.89, 5.1], [9.98, 5.5, 1.22], [3.49, 2.34, 1.1], [9.62, 10.25, 9.75], [1.55, 1.45, 2.83], [1.23, 9.31, 1.53], [7.13, 3.49, 9.12], [1.9, 7.06, 0.31], [2.41, 2.93, 9.15], [6.78, 4.67, 1.18], [5.85, 7.74, 7.31], [9.74, 7.72, 2.16], [1.44, 5.39, 7.84], [7.69, 8.81, 3.45], [0.91, 3.07, 6.98], [4.21, 5.32, 1.41], [6.64, 3.04, 4.05], [5.46, 9.72, 2.5], [3.49, 7.78, 8.29], [7.89, 7.73, 8.86]], "Ni": [[9.7, 2.56, 9.46], [9.94, 7.73, 10.05], [9.66, 6.72, 7.41], [9.76, 1.65, 1.38], [0.87, 1.01, 8.19], [2.36, 9.92, 4.24], [5.74, 8.53, 9.55], [0.24, 5.54, 3.6], [7.63, 8.95, 0.7], [2.59, 3.88, 3.08], [8.47, 1.18, 3.44], [3.53, 7.97, 2.2], [8.77, 3.68, 2.68], [3.2, 1.79, 6.91], [1.9, 4.43, 0.74], [5.99, 7.2, 1.58], [10.3, 9.92, 3.57], [5.5, 1.51, 5.79], [8.7, 9.99, 5.54], [1.51, 9.32, 9.42], [7.36, 9.8, 7.75], [0.57, 1.03, 5.65], [0.22, 3.19, 4.37], [3.51, 5.34, 9.28]], "P": [[5.86, 0.02, 0.42], [8.94, 2.11, 5.34], [0.54, 3.38, 2.13], [9.16, 9.97, 1.76], [8.07, 2.86, 0.77], [4.2, 7.29, 0.13], [2.23, 2.41, 4.88], [1.13, 7.5, 8.42], [4.94, 3.86, 10.05], [3.23, 10.33, 2.19], [6.45, 0.74, 3.91], [0.61, 9.14, 5.44], [0.07, 5.34, 5.88], [5.28, 7.73, 3.63], [8.03, 8.07, 6.54], [4.84, 3.53, 2.64], [3.08, 4.07, 7.29], [3.94, 0.05, 5.63], [0.42, 4.44, 9.51], [2.94, 0.62, 8.86], [2.08, 6.04, 2.34], [6.14, 4.76, 5.64], [6.43, 1.45, 7.8], [7.99, 6.74, 0.76]]}}, "density": {"method": "The volume that VASP's r²SCAN gave after the learned potential's quench.", "known_error": "Against 31 measured amorphous metals it was 3% high on average, and its root-mean-square error in a change was 9%.", "g_per_cm3": 7.24}}